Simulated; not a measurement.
{"formula": "La2CuS4", "space_group": "P2_1/c", "property": "surface energy and band edges", "of": {"face": "(0 0 1)", "termination": "S, with La at 0.34 Å beneath it as cut"}, "method": {"name": "r²SCAN on a slab, with HSE06 for the band edges that are marked so", "program": "dft", "known_error": "In our tests on ten faces, ionisation energies were on average 0.4 eV off in HSE06 and 0.8 in r²SCAN, and up to 1.1 and 1.7 too low (MgO), and seven faces' affinities 0.3 and 0.4 eV off on average, and up to 0.9 and 1.2; the surface energy is untested."}, "notes": ["The cut breaks 17.0 La–S (2.93 to 3.55 Å) bonds per nm², besides 3.4 La–Cu (3.47 Å) and 3.4 La–S (3.73 Å) contacts, for the two new faces together.", "The slab is bare and stoichiometric. A learned potential (PET-OMat) chose its cut and starting positions, from which r²SCAN relaxed it, with its middle held. A reconstruction may have been missed.", "The remaining notes are on the crystal's structure and ground state.", "r²SCAN puts Cu's and Ag's filled d levels too high, so such a compound's gap is typically 0.6 to 1.1 eV too narrow, and can close."], "caution": "The crystal's structure or ground state is in some doubt; see the notes after the results.", "structure": {"cell": {"a": 7.76, "b": 7.584, "c": 10.919, "beta": 104.66}, "sites": [["La", "4e", 0.0295, 0.1251, 0.3249], ["La", "4e", 0.4404, 0.2021, 0.139], ["Cu", "4e", 0.1776, 0.6163, 0.4959], ["S", "4e", 0.0539, 0.2123, 0.5867], ["S", "4e", 0.2527, 0.605, 0.707], ["S", "4e", 0.2903, 0.0675, 0.875], ["S", "4e", 0.3897, 0.5548, 0.0259]], "relaxed_in": "r²SCAN", "starting_structure": "a measured one from the Crystallography Open Database", "slab": {"atoms": 56, "thickness_A": 21.1, "surface_cell": {"a": 7.58, "b": 7.76, "gamma": 90.0}}}, "values": {"surface_energy_J_per_m2": 0.77, "ionisation_energy_eV": 4.06, "electron_affinity_eV": 2.24, "ionisation_energy_hse06_eV": 4.53, "electron_affinity_hse06_eV": 2.04, "gap_at_face_eV": 1.81, "tensile_surface_stress_averaged_over_directions_N_per_m": 0.2, "outer_atoms_move_out_from_slab_middle_A": {"S": 0.05}}, "ground_state": {"method": "r²SCAN", "program": "dft", "energy_above_hull_meV_per_atom": 1, "magnetic_order": "none"}, "notes_on_the_results": {"notes": ["Another cut of this face gives 0.66 J/m², as the mean of its two sides.", "The remaining notes are on the crystal's structure and ground state.", "Learned potentials relaxed some other structures of this formula and put them higher, and DFT didn't calculate them, so one may still be lower."]}, "run_times": {"this_property": ["The learned potential PET-OMat, first guess at the structure, which DFT may not use (28 atoms): 13 s on 4 vCPUs (Intel Xeon).", "The learned potential PET-OMat, screening and relaxations of candidate slabs, 3 runs (at most 128 atoms): from 56 s (1 face) to 8.9 min (15 faces) on 16 vCPUs (Intel Xeon), summing to 12 min.", "r²SCAN relaxation in a fixed cell, 11 runs (cell with vacuum): from 37 s (28 atoms, 9 k-points, 7 steps) to 3.6 min (84 atoms, 20 k-points, 7 steps) on 16 vCPUs (AMD EPYC), summing to 14 min.", "r²SCAN single point, 11 runs: from 17 s (28 atoms, 9 k-points, cell with vacuum) to 2.7 min (84 atoms, 35 k-points, cell with vacuum) on 16 vCPUs (AMD EPYC), summing to 10 min.", "r²SCAN single point, 5 runs (28 atoms): from 23 s (3×3×3 k-mesh) to 49 s (9 k-points, cell with vacuum) on 4 vCPUs (AMD EPYC), summing to 2.8 min.", "r²SCAN single point with band energies, 3 runs (cell with vacuum): from 88 s (56 atoms, 9 k-points, bands at 16 k-points) to 2.5 min (84 atoms, 4 k-points, bands at 14 k-points) on 16 vCPUs (AMD EPYC), summing to 6.2 min.", "r²SCAN single point with band energies, 2 runs (28 atoms, bands at 1 k-point): 19 s (12 k-points) and 23 s (18 k-points) on 4 vCPUs (AMD EPYC).", "HSE06 single point with band energies (28 atoms, 18 k-points, bands at 3 k-points): 35 s on 32 vCPUs (AMD EPYC).", "HSE06 single point, 3 runs (4 k-points, cell with vacuum): from 42 s (28 atoms) to 3.7 min (56 atoms) on 16 vCPUs (AMD EPYC), summing to 5.2 min.", "Together these used 13 vCPU-hours.", "These runs were for 5 cuts of its faces together."]}}